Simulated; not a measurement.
{"formula": "MnPd2O6", "space_group": "Pnnm", "property": "electric field gradients and quadrupole couplings", "method": {"name": "r²SCAN", "program": "dft", "known_error": "In our tests on 74 crystals, none a known magnet or with a U, 83 quadrupole couplings lay typically 10% from the measured ones, but small ones can be far off, and in four salts with nearly degenerate d orbitals Fe's Mössbauer splittings were mostly 1.6 to 3 times too large."}, "notes": ["The gradients are for atoms at rest. Vzz is the tensor's principal value of largest size. A coupling is the size of eQVzz/h, for the isotope's tabulated quadrupole moment Q (Stone, IAEA, INDC(NDS)-0833, 2021). A site's number counts its element's sites in the structure's order.", "The gradients are those of the magnetic state, whose order, uneven filling of the orbitals or slight distortion can give a site a gradient or an asymmetry that the structure's symmetry forbids. Where it makes a site's atoms differ, the largest is given. An NQR line leaves out the hyperfine field of that order, which would split it.", "The remaining notes are on the crystal's structure and ground state.", "r²SCAN can choose the wrong magnetic order, or give one to a crystal that really has none."], "caution": "The crystal's structure or ground state is in some doubt; see the notes after the results.", "structure": {"cell": {"a": 4.383, "b": 4.546, "c": 9.039}, "sites": [["Mn", "2a", 0, 0, 0], ["Pd", "4e", 0, 0, 0.333], ["O", "4g", 0.26, 0.3357, 0], ["O", "8h", 0.2276, 0.8468, 0.1595]], "relaxed_in": "r²SCAN", "starting_structure": "a calculated one from the Alexandria database"}, "values": {"sites": {"Mn": {"Vzz_1e21_V_per_m2": 2.59, "asymmetry": 0.31, "Vzz_axis": "at 51° to its shortest bond (to O)", "isotope": "55Mn", "quadrupole_coupling_size_MHz": 20.7, "highest_NQR_line_MHz": 6.08}, "Pd": {"Vzz_1e21_V_per_m2": null}, "O1": {"Vzz_1e21_V_per_m2": -16.3, "asymmetry": 0.04, "isotope": "17O", "quadrupole_coupling_size_MHz": 10.1, "highest_NQR_line_MHz": 3.03}, "O2": {"Vzz_1e21_V_per_m2": -15.1, "asymmetry": 0.42, "isotope": "17O", "quadrupole_coupling_size_MHz": 9.36, "highest_NQR_line_MHz": 2.72}}}, "ground_state": {"method": "r²SCAN", "program": "dft", "energy_above_hull_meV_per_atom": 22, "magnetic_order": "antiferromagnetic"}, "notes_on_the_results": {"notes": ["In 10²¹ V/m², Vzz comes out as −3.39 (asymmetry 0.05) at Pd. That isn't given as a value, since it's what is left of large parts that cancel, on which our codes have disagreed.", "By Löwdin's projections, Mn's d orbitals hold 5.00 electrons, and dxy + dx²−y² − (dxz + dyz)/2 − dz² is +0.03, with z along the axis of Vzz. These counts move charge from anions to cations, so they compare only between sites with like neighbours, and to about 0.03 electron. A positive imbalance makes Vzz more positive, but uneven p orbitals, which aren't counted, often outweigh it.", "The remaining notes are on the crystal's structure and ground state.", "The crystal's relaxation began in space group P4_2/mnm with 18 atoms in the primitive cell, and didn't keep that symmetry.", "Without a U, the gap in r²SCAN of a compound with moments on an open d shell can be several times too narrow."]}, "run_times": {"this_property": ["r²SCAN single point with electric field gradients (36 atoms, 256 k-points, spin-polarised): 3.4 min on 16 vCPUs (Intel Xeon).", "r²SCAN single point (36 atoms, 256 k-points, spin-polarised): 3.7 min on 16 vCPUs (Intel Xeon).", "Together these used 1.9 vCPU-hours."]}}